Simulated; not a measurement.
{"formula": "Na2SrBiH", "space_group": "P4/mmm", "property": "orbital make-up of the electronic states", "method": {"name": "r²SCAN+rVV10, with Löwdin's projections of the states", "program": "our DFT code", "known_error": "In our tests on 61 crystals, our DFT code and VASP agreed within 0.05 eV on a centre and 1 point on a share nine times in ten, but another choice of orbitals often changes a share by 10 to 60% of itself, and typically moves a centre by 0.1 eV, or by 0.3 for an early metal's d and 0.7 for a metal's p."}, "notes": ["Our DFT code projects the states on free atoms' orbitals, made orthogonal by Löwdin's method, and our own script averages over energy, so counts and shares are approximate.", "A shell's centre is the mean energy of the middle 80% of its filled states, over all its element's atoms, and its marks are the means around their 10% and 90% points. Its count includes its share of the bonds, so a formally empty shell has one too.", "Energies are from the valence-band top, and states are counted down to −12 eV, or −17 for Bi 6s and Bi 6p. A shell may have gaps between its marks, so its centre is a mean and needn't be a level. Weight in a distant band can pull a mark far out, and the centre too.", "The shares of the highest filled and the lowest empty state are means over any states that are degenerate with them. Those within 0.3 eV can differ, since a flatter band nearby can outweigh that state.", "The rest of the states lies in shells that aren't named, such as most elements' outer s, or in no orbital, as between the atoms. Most metals' empty p shells aren't projected on, so their neighbours' counts and shares take in part of that weight.", "The empty d shell of Sr is projected on for the shares, and not for the counts.", "The d shell of Sr is wide enough to take in part of the neighbours' states, so its weight in the filled states can be too high.", "These states are calculated without spin–orbit coupling, which would split Bi 6p, and could mix or swap the make-up of the band edges.", "The remaining notes are on the crystal's structure and ground state.", "Without spin–orbit coupling, the gap in r²SCAN+rVV10 of a compound of Pb, Bi or Po can be far wider than the real one, as it is in PbTe and Bi₂Te₃.", "With spin–orbit coupling a gap in r²SCAN+rVV10 is usually too narrow, so it needn't be nearer the real one than the gap without."], "structure": {"cell": {"a": 4.847, "c": 5.194}, "sites": [["Na", "2e", 0, 0.5, 0.5], ["Sr", "1a", 0, 0, 0], ["Bi", "1c", 0.5, 0.5, 0], ["H", "1b", 0, 0, 0.5]], "relaxed_in": "r²SCAN+rVV10", "starting_structure": "a calculated one from the Alexandria database"}, "values": {"filled_shells": {"Bi 6s": {"electrons_per_atom": 1.8, "centre_eV": -9.93, "lower_mark_eV": -10.1, "upper_mark_eV": -9.5}, "Bi 6p": {"electrons_per_atom": 4.8, "centre_eV": -1.4, "lower_mark_eV": -2.2, "upper_mark_eV": -0.6}, "H 1s": {"electrons_per_atom": 1.6, "centre_eV": -4.11, "lower_mark_eV": -4.6, "upper_mark_eV": -2.1}}, "shares_within_0.3_eV_of_the_valence_band_top_percent": {"Bi 6p": 90, "Sr 4d": 6, "the rest": 4}, "shares_within_0.3_eV_of_the_conduction_band_bottom_percent": {"Sr 4d": 70, "Bi 6p": 2, "H 1s": 1, "the rest": 27}, "shares_of_the_highest_filled_state_percent": {"Bi 6p": 97, "the rest": 3}, "shares_of_the_lowest_empty_state_percent": {"Sr 4d": 71, "the rest": 29}}, "ground_state": {"method": "r²SCAN+rVV10", "program": "our DFT code", "energy_above_hull_meV_per_atom": 24, "magnetic_order": "none"}, "run_times": {"this_property": ["Our DFT code, r²SCAN+rVV10 single point with density of states, 2 runs (5 atoms, 6×6×6 k-mesh, 1,584-point k-mesh for the density of states): 24 to 27 s each on 4 vCPUs (Intel Xeon).", "Of these, the runs added for the analysis of the shells (methods run: r²SCAN+rVV10) used 96 vCPU-seconds.", "Of these, the runs added for the analysis of the band edges (methods run: r²SCAN+rVV10) used 1.8 vCPU-minutes.", "A calculation may also rest on runs that weren't added for it."]}}